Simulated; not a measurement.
{"step": "AlH(MeCp)* → AlH* + (MeCp)*", "abbreviations": {"MeCp": "methylcyclopentadienyl, C6H7"}, "face": "Al₃Sc(111)", "about": "Part of a network of reactions for the thermal atomic layer deposition of Al3Sc on itself. The slab was cut from the crystal at rev-vdW-DF2's lattice (a = 4.094 Å), and is 7.3 Å thick, with its lowest 50% of atoms held and Al and Sc outermost. In rev-vdW-DF2 it had the lowest surface energy of 9 endings of 5 low-index faces that aren't polar, each in its smallest cell, at chemical potentials midway between those of the film's equilibria with its two neighbouring solids. In rev-vdW-DF2's tests of this slab with Cl, CO and an adatom, a finer k-mesh than the energies' moved an energy of adsorption by up to 0.03 eV (2.3%), a wider cell (where the site was the same) by 0.04 eV (2.8%), and more held layers by 0.11 eV (7.6%), where the percentages are of those energies' mean size.", "method": "Plane-wave PAW DFT in our DFT code. rev-vdW-DF2 made the structures and vibrations, from starts that learned potentials proposed, and r²SCAN+rVV10, optB88-vdW and RPBE are single points on those structures. optB88-vdW is close kin to rev-vdW-DF2, so their agreement shows little, and RPBE has no dispersion, so it binds large fragments too weakly. A star marks what is adsorbed. Each fragment is alone in its cell on a clean face, where a film that grows is crowded and rough. Energies are electronic, with no zero-point energy unless they say so. The slab is Al48Sc16, with its lowest 32 atoms held, in a cell of 1.16 nm² by 25 Å, with a dipole correction. Its k-mesh is 2×2 shifted for structures and 3×3 shifted for energies, which are extrapolated from a Gaussian smearing of 0.2 eV. Each energy had a search for lower electronic states. rev-vdW-DF2's also tested for a magnet, and the other methods have spin only where it found one. Wavenumbers are with the slab held still, so by the reduced mass the stretch of a bond to one of its atoms is too low, by up to about half where that atom is much the lighter. Reactants and products are each at their lowest found, and apart, from runs that aren't among those timed here. Atoms count as bonded within 1.22 times the sum of their covalent radii plus 0.1 Å, and hollows of different stacking aren't told apart.", "search": "The learned potential PET-MAD began 32 scans, and refined the lowest, which it also tried at 24 other places. Another learned potential climbed from 32 copies of the lowest tops. DFT tried 2 of the lowest paths, and a lower one may exist. Moves between sites and conformers are taken to be faster than the step. One calculator jumped between all these structures, which is the likely cause of any warning on its trajectory's energy.", "known_errors": ["Against 15 barriers of small molecules on Ru, Rh, Ir and NiAl, derived from measurements (three are those of functionals that match molecular beams, one of them RPBE), the mean absolute error was 0.41 eV (46% of the mean size) in rev-vdW-DF2, 0.50 (55%) in r²SCAN+rVV10, 0.35 (39%) in optB88-vdW and 0.16 (18%) in RPBE. On average rev-vdW-DF2 put the 7 from the gas 0.56 eV (77%) too low, the 5 splittings on the surface 0.29 eV (31%) too low and the 3 recombinations 0.28 eV (22%) too high. In rev-vdW-DF2, 29 differences between them of over 0.2 eV (0.87 on average) were 58% off, and 86% had the right sign. So rev-vdW-DF2 missed our pass mark (0.2 eV and 25%, with differences under 50% off and 85% right in sign). RPBE met it. Trends between faces are barely tested. No measured case had a halogen, a precursor or a large ligand, or was on Mo or a silicide.", "In all 26 whole reactions that were checked against tabulated enthalpies (of metal halides, carbonyls and RuO₄), all four methods put the way from the gaseous precursor to the film too far uphill, by a mean 1.6 to 1.9 eV a molecule (47% to 57% of the mean size). Their spread doesn't show this error, and how it's shared among the steps is unknown.", "A random 162 steps were searched again on PET-MAD alone, about three times as hard and from another seed. In rev-vdW-DF2 its top was over 0.1 eV lower (about 14% of a typical barrier) in 24, and that much higher in 11. Only 10 of the lower ones were converged saddles that lead to the products, and those were at most 0.5 eV lower.", "As a test of the program alone, VASP made r²SCAN+rVV10 single points on the same structures for 1099 steps of smaller fragments without spin. Its barriers differed from our DFT code's by a mean 0.004 eV (0.6% of their mean size), and by at most 0.03."], "outcome": "The top is a saddle that was converged on DFT's forces, with a negative curvature along its mode. DFT relaxations from its two sides gave the structures before and after it. Those could stop at 0.05 eV/Å, so either may be a shelf and no true minimum.", "top_above_the_reactants_eV": {"rev-vdW-DF2": 0.62, "r²SCAN+rVV10": 0.67, "optB88-vdW": 0.58, "RPBE": 0.76, "range": "0.18 eV, 27% of their mean size (0.09 eV without RPBE)"}, "reaction_energy_eV": {"rev-vdW-DF2": -0.34, "r²SCAN+rVV10": -0.31, "optB88-vdW": -0.35, "RPBE": 0.0, "range": "0.35 eV, 140% of their mean size (0.04 eV without RPBE)", "signs": "too near zero to tell"}, "rates": {"about": "By transition-state theory, at kT/h over the highest in free energy of the top and the two sides, with no tunnelling, diffusion or count of equivalent paths. Where two fragments meet, a constant is per site, and is to be multiplied by both coverages. The adsorbate's atoms vibrate harmonically on a rigid slab, with imaginary modes and those under 50 cm⁻¹ raised to that, which understates the entropy of what is loosely bound.", "°C": [200, 300, 400], "forward": {"rev-vdW-DF2_zero_point_change_to_the_top_eV": -0.06, "rev-vdW-DF2_prefactor_over_the_top_at_300_°C_per_s": "8.6e+12", "log10_rate_constant_per_s": {"rev-vdW-DF2": [6.9, 8.0, 8.8], "r²SCAN+rVV10": [6.4, 7.6, 8.5], "optB88-vdW": [7.3, 8.3, 9.1], "RPBE": [5.4, 6.8, 7.7], "range": [1.9, 1.5, 1.4], "range_without_RPBE": [0.9, 0.7, 0.6]}}, "backward": {"rev-vdW-DF2_zero_point_change_to_the_top_eV": -0.03, "rev-vdW-DF2_prefactor_over_the_top_at_300_°C_per_s": "2.8e+13", "log10_rate_constant_per_s": {"rev-vdW-DF2": [3.4, 5.2, 6.5], "r²SCAN+rVV10": [3.4, 5.1, 6.4], "optB88-vdW": [3.8, 5.5, 6.7], "RPBE": [5.7, 7.0, 8.0], "range": [2.3, 1.9, 1.6], "range_without_RPBE": [0.4, 0.4, 0.3]}}}, "in_rev-vdW-DF2": {"apart": {"AlH(MeCp)*": "Al to 2 Al and 1 Sc; H to 1 Sc", "AlH*": "Al to 3 Al", "(MeCp)*": "C to 1 Sc (×5)"}, "along_the_path": {"before": {"eV_against_the_top_on_the_structures_mesh": -0.3, "parting_Al1–C13_Å": 2.19, "bonded": "Al to 3 Al and 1 Sc; H to 1 Al"}, "top": {"eV_against_the_top_on_the_structures_mesh": 0.0, "parting_Al1–C13_Å": 2.22, "bonded": "Al to 3 Al and 1 Sc; C to 1 Sc (×2)"}, "after": {"eV_against_the_top_on_the_structures_mesh": -0.65, "parting_Al1–C13_Å": 3.35, "bonded": "Al to 3 Al; C to 1 Sc (×5)"}}, "at_the_top": {"bonds_to_the_slab_Å": {"Al1–Al(s)": [2.6, 2.63, 3.05], "Al1–Sc(s)": [3.21], "C7–Sc(s)": [2.8], "C9–Sc(s)": [2.54]}, "own_bonds_Å": {"C2–C6": 1.5, "C6–C7": 1.41, "C7–C9": 1.43, "C9–C11": 1.4, "Al1–C13": 2.22, "C6–C13": 1.44, "C11–C13": 1.44, "Al1–H15": 1.6}, "bader_charge_e": -0.41, "bader_charges_e": {"Al1": 0.98, "C2": 0.02, "C6": -0.06, "C7": -0.15, "C9": -0.19, "C11": -0.1, "C13": -0.41}, "work_function_eV": {"clean": 4.43, "with_it": 4.02}, "d_band_centre_of_the_bonded_atoms_when_clean_eV": 1.95, "largest_move_of_a_slab_atom_Å": 0.5, "wavenumbers_cm-1": "38i 16i 45 48 75 108 167 183 200 258 306 325 340 517 593 608 619 724 731 789 820 844 908 962 999 1008 1024 1062 1194 1216 1312 1360 1369 1389 1424 1439 1459 1783 2887 2975 3021 3080 3098 3109 3133", "structure_Å": "Al1 0.00 0.00 1.92; C2 -2.29 1.52 3.77; H3 -1.45 1.73 4.46; H4 -2.17 2.19 2.90; H5 -3.22 1.82 4.27; C6 -2.33 0.09 3.37; C7 -3.43 -0.59 2.80; H8 -4.42 -0.15 2.66; C9 -3.10 -1.97 2.67; H10 -3.80 -2.77 2.41; C11 -1.78 -2.15 3.07; H12 -1.24 -3.10 3.13; C13 -1.27 -0.88 3.51; H14 -0.45 -0.77 4.22; H15 1.01 0.80 2.87; Sc(s) -2.43 -1.35 0.30; Al(s) 0.50 -1.52 -0.13; Al(s) -1.07 1.23 -0.14; Al(s) 1.96 1.17 -0.11"}}, "run_times": ["a search for a fragment's poses with the learned potential PET-MAD (79 atoms): 956 s on 16 vCPUs (AMD EPYC).", "a search for a step's saddles with the learned potential PET-MAD (79 atoms): 2,255 s on 16 vCPUs (AMD EPYC).", "rev-vdW-DF2 search for a saddle and its ends in our DFT code, with the learned potential PET-MAD choosing the steps, 2 runs (79 atoms): 504 to 2,305 s each on 16 vCPUs (AMD EPYC).", "rev-vdW-DF2 relaxation of a slab in our DFT code (64 atoms): 17 s on 16 vCPUs (AMD EPYC).", "rev-vdW-DF2 single point on a slab in our DFT code, with a search for lower electronic states, 3 runs (64 to 79 atoms): 14 to 208 s each on 16 vCPUs (AMD EPYC).", "r²SCAN+rVV10 single point on a slab in our DFT code, with a search for lower electronic states, 2 runs (64 to 79 atoms): 59 to 114 s each on 16 vCPUs (AMD EPYC).", "optB88-vdW single point on a slab in our DFT code, with a search for lower electronic states, 2 runs (64 to 79 atoms): 23 to 50 s each on 16 vCPUs (AMD EPYC).", "RPBE single point on a slab in our DFT code, with a search for lower electronic states, 2 runs (64 to 79 atoms): 12 to 41 s each on 16 vCPUs (AMD EPYC).", "searches for saddles and their ends with a learned potential, and not DFT (79 atoms): 12 s on one shared H100.", "rev-vdW-DF2 force constants of an adsorbate by finite differences in our DFT code, 3 runs (79 atoms): 387 to 486 s each on 16 vCPUs (AMD EPYC)."]}